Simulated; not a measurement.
{"formula": "Ag4TeSe2", "space_group": "P1", "property": "spin–orbit splittings at the band edges", "method": {"name": "r²SCAN with spin–orbit coupling", "program": "dft", "known_error": "In our tests on 11 semiconductors with no atom heavier than tellurium, r²SCAN's split-off energies were typically 5% under the measured ones (in Carrier and Wei, arXiv:cond-mat/0403409), while its gaps are usually too narrow, and its spin splittings have had only one test against measurement (Sakano et al., arXiv:1205.3005)."}, "notes": ["The bands, and so the gap, were made self-consistent with spin–orbit coupling, with no atom moved.", "Coordinates of k are in the reciprocal axes of the conventional cell.", "The remaining notes are on the crystal's structure and ground state.", "r²SCAN puts Cu's and Ag's filled d levels too high, so such a compound's gap is typically 0.6 to 1.1 eV too narrow, and can close."], "caution": "The crystal's structure or ground state is in some doubt; see the notes after the results.", "structure": {"cell": {"a": 6.46, "b": 6.595, "c": 8.946, "alpha": 114.91, "beta": 102.19, "gamma": 96.98}, "sites": [["Ag", "1a", 0, 0, 0], ["Ag", "1a", -0.0071, 0.1, 0.4292], ["Ag", "1a", -0.0212, 0.4931, 0.95], ["Ag", "1a", 0.07, 0.7106, 0.5234], ["Ag", "1a", 0.4442, 0.1371, 0.015], ["Ag", "1a", 0.5738, 0.6783, 0.8813], ["Ag", "1a", 0.2891, 0.5231, 0.2554], ["Ag", "1a", 0.6822, 0.3515, 0.5845], ["Te", "1a", 0.4405, 0.0752, 0.693], ["Te", "1a", 0.6134, 0.7846, 0.2157], ["Se", "1a", 0.138, 0.4796, 0.7135], ["Se", "1a", 0.3194, 0.1352, 0.2755], ["Se", "1a", 0.7409, 0.8278, 0.6916], ["Se", "1a", 0.8514, 0.4545, 0.1899]], "relaxed_in": "r²SCAN", "starting_structure": "a calculated one from the Alexandria database"}, "values": {"r²SCAN_gap_without_the_coupling_eV": 0.49, "r²SCAN_gap_with_the_coupling_eV": 0.46, "valence_top_at": "near k = (0.53, 0.01, −0.23)", "conduction_bottom_at": "near k = (0.26, −0.25, 0.04)", "valence_spin_splitting_meV": 19, "conduction_spin_splitting_meV": 12}, "ground_state": {"method": "r²SCAN", "program": "dft", "energy_above_hull_meV_per_atom": 38, "magnetic_order": "none"}, "notes_on_the_results": {"notes": ["Without the coupling, neither edge is a threefold level that lies clear of the other bands, so no split-off energy is given.", "Spins at the valence edge: the band's two branches lie 19 meV apart. The edge lies 0.176 Å⁻¹ from the zone-boundary point k = (0.5, 0, 0), where time reversal makes them meet, and 54 meV higher than the band there. That is more than the splitting, so the edge has been moved by something else, and no linear coefficient describes it. Close to that point the band's branches part by 2αk, with α of 0.26 eV Å roughly along [2 −3 −1], 0.11 roughly along [1 1 3], and next to nothing at right angles to both, which doesn't count as the edge's.", "Spins at the conduction edge: the band's two branches lie 12 meV apart, with their spins roughly along [3 −2 1]. The edge is a valley away from the k-points at which time reversal makes them meet, so it has no linear coefficient. Of such points the band comes nearest to the edge at Γ, 356 meV higher, near which its branches part by 2αk, with α of 0.21 eV Å roughly along [2 2 3], 0.08 roughly along [3 3 −1], and next to nothing at right angles to both.", "The remaining notes are on the crystal's structure and ground state.", "The crystal's relaxation moved far from the starting structure."]}, "run_times": {"this_property": ["r²SCAN+SOC single point with band energies (14 atoms, 48 k-points, with a search for the band edges over many further k-points): 2.2 min on 16 vCPUs (AMD EPYC)."]}}